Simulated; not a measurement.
{"formula": "KBaCoH6", "space_group": "F-43m", "property": "orbital make-up of the electronic states", "method": {"name": "r²SCAN, with Löwdin's projections of the states", "program": "our DFT code", "known_error": "In our tests on 61 crystals, our DFT code and VASP agreed within 0.05 eV on a centre and 1 point on a share nine times in ten, but another choice of orbitals often changes a share by 10 to 60% of itself, and typically moves a centre by 0.1 eV, or by 0.3 for an early metal's d and 0.7 for a metal's p."}, "notes": ["Our DFT code projects the states on free atoms' orbitals, made orthogonal by Löwdin's method, and our own script averages over energy, so counts and shares are approximate.", "A shell's centre is the mean energy of the middle 80% of its filled states, over all its element's atoms, and its marks are the means around their 10% and 90% points. Its count includes its share of the bonds, so a formally empty shell has one too.", "Energies are from the valence-band top, and states are counted down to −12 eV, or −17 for K 3p and Ba 5p. A shell may have gaps between its marks, so its centre is a mean and needn't be a level. Weight in a distant band can pull a mark far out, and the centre too.", "The shares of the highest filled and the lowest empty state are means over any states that are degenerate with them. Those within 0.3 eV can differ, since a flatter band nearby can outweigh that state.", "The rest of the states lies in shells that aren't named, such as most elements' outer s, or in no orbital, as between the atoms. Most metals' empty p shells aren't projected on, so their neighbours' counts and shares take in part of that weight.", "The empty d shell of Ba is projected on for the shares, and not for the counts.", "The d shell of Ba is wide enough to take in part of the neighbours' states, so its weight in the filled states can be too high.", "These states are calculated without spin–orbit coupling, which would split Ba 5p.", "The remaining notes are on the crystal's structure and ground state.", "The gap in r²SCAN is typically 20 to 30% too narrow, by our tests."], "structure": {"cell": {"a": 7.812}, "sites": [["K", "4a", 0, 0, 0], ["Ba", "4b", 0.5, 0.5, 0.5], ["Co", "4c", 0.25, 0.25, 0.25], ["H", "24g", 0.0515, 0.25, 0.25]], "relaxed_in": "r²SCAN", "starting_structure": "a calculated one, made by putting other elements into a structure from the Materials Project or the Crystallography Open Database and relaxing it with the learned potential PET-OMat"}, "values": {"filled_shells": {"K 3p": {"electrons_per_atom": 6.0, "centre_eV": -12.95, "lower_mark_eV": -13.0, "upper_mark_eV": -12.8}, "Ba 5p": {"electrons_per_atom": 6.0, "centre_eV": -12.03, "lower_mark_eV": -12.1, "upper_mark_eV": -11.5}, "Co 3d": {"electrons_per_atom": 7.9, "centre_eV": -0.61, "lower_mark_eV": -2.8, "upper_mark_eV": 0.0}, "H 1s": {"electrons_per_atom": 1.4, "centre_eV": -2.34, "lower_mark_eV": -4.7, "upper_mark_eV": -1.6}}, "shares_within_0.3_eV_of_the_valence_band_top_percent": {"Co 3d": 96, "Ba 5d": 2, "the rest": 2}, "shares_within_0.3_eV_of_the_conduction_band_bottom_percent": {"Ba 5d": 39, "Co 3d": 38, "H 1s": 16, "the rest": 8}, "shares_of_the_highest_filled_state_percent": {"Co 3d": 98, "the rest": 2}, "shares_of_the_lowest_empty_state_percent": {"Co 3d": 41, "Ba 5d": 34, "H 1s": 17, "the rest": 8}}, "ground_state": {"method": "r²SCAN", "program": "our DFT code", "energy_above_hull_meV_per_atom": 0, "magnetic_order": "none"}, "notes_on_the_results": {"notes": ["The highest energy at which K 3p holds most of the states is −12.91 eV, and the next band begins 0.75 eV above that. The highest energy at which Ba 5p holds most of the states is −11.96 eV, and the next band begins 6.00 eV above that."]}, "run_times": {"this_property": ["Our DFT code, r²SCAN single point with density of states, 2 runs (9 atoms, 6×6×6 k-mesh, 12×12×12 k-mesh for the density of states): 25 to 26 s each on 4 vCPUs (Intel Xeon).", "Of these, the runs added for the analysis of the shells (methods run: r²SCAN) used 1.7 vCPU-minutes.", "Of these, the runs added for the analysis of the band edges (methods run: r²SCAN) used 1.7 vCPU-minutes.", "A calculation may also rest on runs that weren't added for it."]}}